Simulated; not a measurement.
{"formula": "CrSnF4", "space_group": "C2/c", "property": "Mössbauer parameters", "of": {"nucleus": "119Sn"}, "method": {"name": "r²SCAN", "program": "dft", "known_error": "In our tests its isomer shifts missed 27 measured ones by 0.12 mm/s on average, and its splittings were typically a quarter off, and too large for tin(II)."}, "notes": ["The parameters are for atoms at rest. Velocities are for the γ ray of 23.87 keV. They are calculated without the U, on the structure and in the magnetic order that r²SCAN+U gave. The splitting has the sign of eQVzz, for the excited level's tabulated quadrupole moment Q of −132 mb (Stone, IAEA, INDC(NDS)-0833, 2021).", "The hyperfine field rests on the calculated magnetic order, leaves out its orbital and dipolar parts, and isn't given as a value. At Sb in Pd₂MnSb it was 15% too large (Phys. Rev. C 13, OSTI 7362589).", "The isomer shift is against CaSnO₃ or SnO₂, from the density at the nucleus by a straight line that is fitted to the measured shifts of 27 sites. How well it ranks similar crystals hasn't been tested.", "Spin–orbit coupling is left out, which can move the gradients at and beside Sn. In our tests it moved some heavy elements' by next to nothing, and Bi's in Bi₂Se₃ by over half.", "The gradients are those of the magnetic state, whose order, uneven filling of the orbitals or slight distortion can give a site a gradient or an asymmetry that the structure's symmetry forbids.", "The remaining notes are on the crystal's structure and ground state.", "In our tests on five chlorides and bromides, the gap in r²SCAN with a U was up to 1.5 eV too narrow. We have tested no fluoride, whose gap may be several eV too narrow.", "r²SCAN+U can choose the wrong magnetic order, or give one to a crystal that really has none."], "caution": "The crystal's structure or ground state is in some doubt; see the notes after the results.", "structure": {"cell": {"a": 7.226, "b": 11.139, "c": 5.524, "beta": 127.89}, "sites": [["Cr", "4e", 0, 0.1029, 0.25], ["Sn", "4e", 0, 0.6322, 0.25], ["F", "8f", 0.157, 0.225, 0.1655], ["F", "8f", 0.2161, 0.0164, 0.7675]], "relaxed_in": "r²SCAN+U (U = 1 eV on Cr)", "starting_structure": "a calculated one from the Alexandria database"}, "values": {"sites": {"Sn": {"isomer_shift_mm_per_s": 4.64, "quadrupole_splitting_mm_per_s": 0.21, "Vzz_1e21_V_per_m2": -2.3, "asymmetry": 0.79, "Vzz_axis": "at 56° to its shortest bond (to F)", "contact_hyperfine_field_T": null}}}, "ground_state": {"method": "r²SCAN+U", "program": "dft", "energy_above_hull_meV_per_atom": 159, "magnetic_order": "ferromagnetic"}, "notes_on_the_results": {"notes": ["At Sn the calculation gives a contact hyperfine field of −4.4 T, counted as positive along the crystal's net spin moment.", "By Löwdin's projections, Sn's valence shell holds 1.92 s and 0.92 p electrons, of which the p orbital along the axis of Vzz holds 0.32 electrons, and the two across it 0.30 each on average. These counts move charge from anions to cations, so they compare only between sites with like neighbours, and to about 0.03 electron. In our tests an imbalance of under 0.2 electron followed the gradient poorly. In a few test crystals an s electron was worth about +3.6 mm/s of shift, and a p electron −0.4.", "The remaining notes are on the crystal's structure and ground state.", "Another structure of this formula, one from Alexandria in space group C2/c too but with its atoms arranged differently, lies 76 meV per atom below the crystal.", "The electrons with a U may settle in several states, and this is the lowest that a search found in this cell."]}, "run_times": {"this_property": ["r²SCAN single point (12 atoms, 48 k-points, spin-polarised): 25 s on 4 vCPUs (AMD EPYC).", "r²SCAN single point, 2 runs (12 atoms, 224 k-points, spin-polarised): 18 to 20 s each on 16 vCPUs (AMD EPYC).", "r²SCAN single point with electric field gradients (12 atoms, 224 k-points, spin-polarised): 17 s on 16 vCPUs (AMD EPYC).", "Together these used 16 vCPU-minutes."]}}